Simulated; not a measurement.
{"formula": "SrLa4As5", "space_group": "Immm", "property": "relaxed structure and formation energy", "method": {"name": "r²SCAN+rVV10", "program": "dft"}, "notes": ["A learned potential took the relaxation's first steps, and DFT finished it. No distortion of lower symmetry was looked for, except any that an order of spins or orbitals brings, so the crystal may be unstable against one.", "The hull is built from a list of measured and predicted phases of these elements, in the same method. Most of those were relaxed by a learned potential and then loosely by DFT, which in a few left the potential's cell as it was.", "The states at the Fermi level are averaged over about 0.1 eV.", "A label such as La1 counts that element's sites, in the structure's order.", "Our list of phases has no other structure of this formula, so none was compared."], "values": {"formation_energy_eV_per_atom": -1.666, "energy_above_hull_meV_per_atom": 61, "cohesive_energy_eV_per_atom": 5.08, "band_gap_eV": 0.0, "states_at_fermi_level_per_eV_per_atom": 0.62, "unenhanced_sommerfeld_coefficient_mJ_per_K2_per_mol_of_atoms": 1.45, "density_g_per_cm3": 5.68, "volume_Å3_per_atom": 29.74, "magnetic_order": "none", "dimensions_of_bonding": 3, "is_polar": false, "nearest_neighbours_Å": {"La–As": 3.02, "Sr–As": 3.09}, "neighbours": {"Sr": "6 As (2 at 3.09 and 4 at 3.19 Å) [SrAs₆ octahedron, angles 87 to 93°]", "La1": "6 As (2 at 3.02, 2 at 3.09 and 2 at 3.12 Å) [LaAs₆ octahedron]", "La2": "6 As (2 at 3.08 and 4 at 3.10 Å) [LaAs₆ octahedron]", "As1": "4 La at 3.08 Å and 2 Sr at 3.09 Å", "As2": "4 La (2 at 3.02 and 2 at 3.10 Å) and 2 Sr at 3.19 Å", "As3": "6 La (2 at 3.09, 2 at 3.10 and 2 at 3.12 Å)"}, "lowest_mixture_of_other_formulas": [{"formula": "LaAs", "space_group": "Fm-3m", "share_of_atoms": 0.8, "formation_energy_eV_per_atom": -1.834, "structure_is_from": "the Materials Project"}, {"formula": "SrAs", "space_group": "P-62m", "share_of_atoms": 0.2, "formation_energy_eV_per_atom": -1.297, "structure_is_from": "the Materials Project"}], "energy_above_that_mixture_meV_per_atom": 61}, "structure": {"cell": {"a": 4.382, "b": 6.184, "c": 21.951}, "sites": [["Sr", "2a", 0, 0, 0], ["La", "4i", 0, 0, 0.2003], ["La", "4i", 0, 0, 0.4013], ["As", "2d", 0.5, 0, 0.5], ["As", "4j", 0.5, 0, 0.1055], ["As", "4j", 0.5, 0, 0.3013]], "relaxed_in": "r²SCAN+rVV10", "before_relaxation": {"source": "a calculated one from the Alexandria database", "space_group": "Immm", "cell": {"a": 4.392, "b": 6.204, "c": 22.049}, "sites": [["Sr", "2a", 0, 0, 0], ["La", "4i", 0, 0, 0.2005], ["La", "4i", 0, 0, 0.4012], ["As", "2d", 0.5, 0, 0.5], ["As", "4j", 0.5, 0, 0.1062], ["As", "4j", 0.5, 0, 0.3015]]}}, "notes_on_the_results": {"notes": ["Through its 6 As, Sr shares edges with 2 Sr and 10 La, and corners with 2 Sr (Sr–As–Sr 180°) and 4 La. Through its 6 As, La1 shares edges with 1 Sr and 11 La, and corners with 2 Sr and 4 La (La–As–La 179 to 180°). Through its 6 As, La2 shares edges with 4 Sr and 8 La, and corners with 6 La (La–As–La 174 to 180°).", "The formation energy is relative to fcc Sr (ferromagnetic in r²SCAN+rVV10, unlike the real metal; the moments lower that metal by about 8 meV per Sr atom), double hcp La and grey As.", "No lower state came from starting with parallel spins."], "on_the_method": {"known_error": "On compounds with a large volume per atom in our tests, it missed measured formation enthalpies by 0.06 eV per atom and volumes by 1.7% on average. Its competing phases and elements may have used any of our builds. Put on one zero, their energies agreed within 0.13 meV per atom in nine of ten, but about one magnetic run in fifty ended in another state."}}, "run_times": {"relaxation_and_ground_state": ["The learned potential PET-MAD, first guess at the structure, which DFT may not use (10 atoms): 8 s on 4 vCPUs (AMD EPYC).", "r²SCAN+rVV10 single point, 2 runs (10 atoms): 16 s (120 k-points, light settings) and 18 s (36 k-points, spin-polarised) on 4 vCPUs (AMD EPYC).", "r²SCAN+rVV10 single point, 3 runs (10 atoms): from 8 s to 10 s (both of those: 120 k-points, spin-polarised, light settings) on 16 vCPUs (AMD EPYC), summing to 27 s.", "r²SCAN+rVV10 relaxation (10 atoms, 120 k-points, 4 steps): 10 s on 16 vCPUs (AMD EPYC).", "r²SCAN+rVV10 single point with band energies (10 atoms, 160 k-points, bands at 156 k-points): 22 s on 16 vCPUs (AMD EPYC).", "Together these used 19 vCPU-minutes."]}}